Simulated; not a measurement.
{"formula": "Cs2FeO4", "space_group": "Pnma", "property": "magnetic ordering temperature, exchange couplings and magnons", "method": {"name": "r²SCAN+U (U = 2.5 eV on Fe) fit to collinear orders' energies, with a classical Monte Carlo", "program": "The DFT code and UppASD 6.0.2", "known_error": "On oxides and fluorides with a U it was mostly too low, and came within a quarter of the measured ordering temperature for 7 of 9 in our first test but only 1 of 11 in a second, where it gave 0.1 to 2 times the measured one, and it was far too high for a ferromagnetic iodide."}, "notes": ["These values belong to the calculated collinear order, which may well not be the real one, and another order would have others.", "The couplings are from the energies of collinear orders, with the relaxed crystal held. 15 runs were made, in cells of up to 56 atoms. The k-meshes have 8 to 16 points.", "The model leaves out anisotropy, which can hold a collinear order against a small gain.", "The Curie–Weiss temperature is much rougher than an ordering temperature, and can have the wrong sign where couplings compete.", "A coupling's neighbours are the number of such pairs that an atom of its first site has, on average.", "With the same couplings, quantum spins S would have mean-field and Curie–Weiss temperatures (S + 1)/S times as large as these classical ones.", "With a U the couplings and magnons may still be too strong. Classical spins order too low, which can hide that in the temperature.", "The remaining notes are on the crystal's structure and ground state.", "In our tests on oxides, the gap in r²SCAN with a U missed measured ones by 0.5 eV on average, and was about as often too wide as too narrow.", "r²SCAN+U can choose the wrong magnetic order, or give one to a crystal that really has none."], "caution": "Some of these results are doubtful; see the notes after them.", "structure": {"cell": {"a": 8.429, "b": 6.274, "c": 11.113}, "sites": [["Cs", "4c", 0.0152, 0.25, 0.1939], ["Cs", "4c", 0.3338, 0.25, 0.9087], ["Fe", "4c", 0.2625, 0.25, 0.5811], ["O", "4c", 0.2038, 0.25, 0.4397], ["O", "4c", 0.4564, 0.25, 0.5891], ["O", "8d", 0.1916, 0.036, 0.6473]], "relaxed_in": "r²SCAN+U (U = 2.5 eV on Fe)", "starting_structure": "a calculated one from the Materials Project"}, "values": {"curie_temperature_K": null, "mean_field_temperature_K": null, "curie_weiss_temperature_K": -0.6, "model_keeps_the_order": false, "magnon_bandwidth_meV": null, "mean_spins_with_what_they_induce_μB": {"Fe": 2.0}, "chief_couplings": [{"pair": "Fe–Fe", "distance_Å": 5.4, "neighbours": 2, "J_meV": -0.07}, {"pair": "Fe–Fe", "distance_Å": 5.64, "neighbours": 2, "J_meV": -0.07}, {"pair": "Fe–Fe", "distance_Å": 5.72, "neighbours": 2, "J_meV": 0.02}, {"pair": "Fe–Fe", "distance_Å": 6.27, "neighbours": 2, "J_meV": -0.13}, {"pair": "Fe–Fe", "distance_Å": 6.38, "neighbours": 4, "J_meV": 0.03}, {"pair": "Fe–Fe", "distance_Å": 8.44, "neighbours": 4, "J_meV": 0.07}, {"pair": "Fe–Fe", "distance_Å": 8.44, "neighbours": 2, "J_meV": -0.02}]}, "measured": ["Measured: Curie-Weiss temperature -25 K."], "ground_state": {"method": "r²SCAN+U", "program": "dft", "energy_above_hull_meV_per_atom": 45, "magnetic_order": "ferromagnetic", "kind_of_order_is_decided_in_this_method": false}, "notes_on_the_results": {"notes": ["Some of its fitted couplings may be false, so none of these values can be relied on.", "They are fitted to E = −Σ J e·e over pairs of unit vectors, so a positive J favours parallel spins. There are 7 couplings, out to 8.4 Å, which take in those of longer bonds. The fit misses the energies by 0.00 meV per spin, where those energies span 0.65 meV per spin. One of the orders lies 0.39 meV per spin below the calculated order.", "All of one atom's couplings add up to: Fe −0.15 meV.", "Cooled in UppASD, the model ends in a spiral with a period of about 8.1 Å, 0.40 meV per spin below this order. In that state the Fe–Fe pairs at 5.64 Å that are parallel in this order have a mean cosine of −1.00, and the Fe–Fe pairs at 6.27 Å that are parallel in this order have a mean cosine of −0.98.", "In a classical Monte Carlo (UppASD) the cooled state orders at 1.3 K, against 2.4 K in mean field. Since that state isn't the collinear order that was calculated, neither of its temperatures is given as a value.", "The fit has strong couplings of opposite signs at about 8.4 Å. They may stand in for a longer bond that it lacks, in which case its ordering temperature and magnons may be far off.", "The remaining notes are on the crystal's structure and ground state.", "The magnetic order is undecided, since the lowest states are too close to rank with confidence.", "The gap depends on the order: in r²SCAN+U and on the same k-points, another state, with opposed spins and no net moment, has a gap that is 0.14 eV wider."]}, "run_times": {"this_property": ["r²SCAN+U single point, 3 runs (28 atoms, 16 k-points, spin-polarised): 34 to 54 s each on 4 vCPUs (AMD EPYC), summing to 2.4 min.", "r²SCAN+U single point, 12 runs (spin-polarised): from 18 s (28 atoms, 16 k-points) to 32 s (56 atoms, 12 k-points) on 16 vCPUs, summing to 5.1 min.", "UppASD, classical Heisenberg Monte Carlo temperature scan with the model's ground state (4 spins and 36 couplings per cell, supercells of some thousands of spins): 57 s on 16 vCPUs (AMD EPYC).", "Together these used 1.8 vCPU-hours."]}}